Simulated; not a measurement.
{"formula": "BaSm2ZnO5", "space_group": "Pnma", "property": "relaxed structure and ground state", "method": {"name": "BLYP", "program": "our DFT code", "in_general": "The crystal is relaxed with density functional theory in our DFT code, a plane-wave PAW code, using BLYP, a GGA functional, with spin. DFT starts from a learned potential's guess (PET-MAD or PET-OMat) where that lies near the starting structure, and from the starting structure too where the guess goes far. A few collinear magnetic orders are tried wherever a moment survives, and the relaxation keeps the starting symmetry unless such an order lowers it. All this is at 0 K, for perfectly ordered crystals, without zero-point energy, spin–orbit coupling, a Hubbard U or long-range dispersion forces.", "caveats": ["Holding 4f in the core can leave false steps in formation energy against La and Lu, which keep it in the valence. We haven't measured them in BLYP. A frozen 4f shell overstates the lanthanides' contraction. In our r²SCAN tests against measured cells, insulators' volumes were typically 2% too large with Pr or Nd and 1 to 2% too small with Dy to Tm, against 0.5% too large with Y, La or Lu.", "Our PAW files hold the 4f electrons of Sm in the core, as those of a trivalent ion, so its 4f moments and levels are left out unless a method treats that shell by name."]}, "notes": ["Sm is calculated as trivalent, with its 4f electrons held in the core, so their moment and levels are left out. Its PAW file is pslibrary's, regenerated by Quantum ESPRESSO 7.5's atomic code with an added f projector that was set by agreement with VASP.", "Holding 4f in the core can leave false steps in formation energy against La and Lu, which keep it in the valence. We haven't measured them in BLYP. A frozen 4f shell overstates the lanthanides' contraction. In our r²SCAN tests against measured cells, insulators' volumes were typically 2% too large with Pr or Nd and 1 to 2% too small with Dy to Tm, against 0.5% too large with Y, La or Lu."], "values": {"volume_Å3_per_atom": 15.54, "density_g_per_cm3": 6.93, "formation_energy_eV_per_atom": -2.893, "band_gap_eV": 3.1, "least_direct_gap_eV": 3.1, "magnetic_order_without_4f_moments": "none"}, "structure": {"cell": {"a": 12.808, "b": 5.916, "c": 7.382}, "sites": [["Ba", "4c", 0.1007, 0.25, 0.0768], ["Sm", "4c", 0.2082, 0.25, 0.6147], ["Sm", "4c", 0.4256, 0.25, 0.8967], ["Zn", "4c", 0.3522, 0.25, 0.3073], ["O", "4c", 0.4028, 0.25, 0.5653], ["O", "8d", 0.0669, 0.505, 0.6631], ["O", "8d", 0.2242, 0.0038, 0.3499]], "relaxed_in": "BLYP", "starting_structure": "a measured one from the Crystallography Open Database", "before_relaxation": {"space_group": "Pnma", "cell": {"a": 12.588, "b": 5.812, "c": 7.204}, "sites": [["Ba", "4c", 0.0988, 0.25, 0.0754], ["Sm", "4c", 0.208, 0.25, 0.6186], ["Sm", "4c", 0.425, 0.25, 0.8965], ["Zn", "4c", 0.3501, 0.25, 0.311], ["O", "4c", 0.4004, 0.25, 0.5663], ["O", "8d", 0.0708, 0.5226, 0.6692], ["O", "8d", 0.2174, 0.002, 0.3566]]}}, "measured": ["Measured at an unlisted temperature: a = 12.588 Å, b = 5.812 Å and c = 7.204 Å (Kaduk et al., Journal of Research of the National Institute of Standards and Technology, 1999; COD 1521347). The relaxed volume is 6.1% larger. In the measured cell, the relaxed fractional coordinates put every atom within 0.13 Å of its measured place."], "notes_on_the_results": {"notes": ["Relaxed BaSm₂ZnO₅: space group Pnma, 36 atoms in the primitive cell, 15.54 Å³ per atom, 6.93 g/cm³", "Neighbours: Ba has 11 O at 2.74 to 3.43 Å and 1 Zn at 3.30 Å. Sm1 and Sm2 have 7 O at 2.38 to 2.52 Å and 1 Zn at 2.92 to 3.17 Å. Zn has 5 O (1 at 2.01, 2 at 2.08 and 2 at 2.22 Å) and 2 Sm at 2.92 and 3.17 Å [ZnO₅ square pyramid]. O1 has 1 Zn at 2.01 Å, 2 Sm at 2.46 and 2.52 Å and 3 Ba (1 at 2.74 and 2 at 2.96 Å). O2 and O3 have 1 Zn at 2.08 to 2.22 Å, 3 Sm at 2.38 to 2.46 Å and 2 Ba at 2.95 to 3.43 Å. The shortest Sm–Sm distance is 3.48 Å and Ba–Sm 3.68 Å.", "Formation energy: −2.893 eV per atom, from bcc Ba (space group Im-3m), rhombohedral Sm (space group R-3m), hcp Zn (space group P6_3/mmc) and O₂ molecules.", "Magnetism: no moments survive from a start with parallel spins. Sm's 4f moment is left out, since its 4f electrons are held in the core.", "Band gap (BLYP): 3.10 eV, direct, at Γ."]}, "run_times": {"this_calculation": ["The learned potential PET-OMat, first guess at the structure, which DFT may not use (36 atoms): 8 s on 4 vCPUs (Intel Xeon).", "Our DFT code, BLYP single point (36 atoms, 16 k-points, spin-polarised): 35 s on 4 vCPUs (AMD EPYC).", "Our DFT code, BLYP single point (36 atoms, 105 k-points): 10 s on 16 vCPUs (AMD EPYC).", "Our DFT code, BLYP relaxation (36 atoms, 16 k-points, 7 steps): 1.7 min on 4 vCPUs (AMD EPYC).", "Our DFT code, BLYP single point with band energies (36 atoms, 16 k-points, bands at 58 k-points): 21 s on 16 vCPUs (AMD EPYC).", "Our DFT code, BLYP single point with band energies, 2 runs (36 atoms, 16 k-points): 28 s (bands at 12 k-points) and 31 s (bands at 15 k-points) on 4 vCPUs (AMD EPYC).", "Together these used 22 vCPU-minutes."]}}